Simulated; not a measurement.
{"material": "amorphous In₈₂Zn₁₂Si₆ oxide", "family": "amorphous oxide semiconductors", "design": {"base": "In", "second": "Si", "second_percent": 6, "third": "Zn", "third_percent": 12, "fourth": null, "fourth_percent": 0}, "nominal_atomic_percent": {"In": 33.2, "O": 59.51, "Si": 2.43, "Zn": 4.86}, "method": "One cell of this glass, which learned potentials quenched from the melt and DFT then relaxed. One cell's values scatter about the glass's. Springs kept the hot anions from pairing. So fast a quench leaves more disorder than a real glass has, and the composition may really crystallise or unmix. VASP then calculated the cells in r²SCAN+rVV10 at one k-point, without spin. A cell counts as relaxed if no force is over 0.15 eV/Å. A learned potential proposes how the ions follow a strain or a field, and directions in which it slides are pinned. That can leave one cell's modulus a fifth too high. The moduli are Voigt's averages, an upper bound. Neighbours are counted within 1.32 times the cation's usual distance to its three nearest anions, and their means are over the cations. The mean bond length averages each kind of bond's median. The formation energy is from the elements' crystals and molecules, whose runs had their own cutoff and k-meshes, with no correction. The electrons' responses are plain r²SCAN's. The spectrum is of independent electrons on a finer mesh, with the empty bands raised by HSE06's shift. Tauc's line is fitted where α is 30,000 to 200,000 per cm, and no gap is given where it ends well below the cells' lowest transitions. The index is at 633 nm, from ε∞ in a finite field, with that spectrum's dispersion.", "check_against_measurements": {"summary": "Against measurements on dense films and bulk glasses of oxides and oxynitrides, this method's mean error, and its root-mean-square error in a change, were: density 1% low and 5% (45 cases); Young's modulus 18% low and 21% (29 cases); index 1% high and 3% (34 cases); dielectric constant κ 3% low and 37% (76 cases); Tauc gap 13% low and 23% (31 cases, and 1 with no value). Over amorphous materials of all sorts, they were 1% high and 2% for 50 bond lengths, and 1% high and 13% for 53 coordination numbers. No formation energy or thermal conductivity was compared.", "properties": {"density": {"bar": "met", "least_change_taken_as_resolved": "12%"}, "Young's modulus": {"bar": "missed, with an error in a change of 21% (23% among films), against a bar of 11% and 64% for predicting no change", "least_change_taken_as_resolved": "26%"}, "refractive index": {"bar": "missed, with an error in a change of 4.1% among films, against a bar of 3.5% and 19% for predicting no change", "least_change_taken_as_resolved": "7%"}, "dielectric constant κ": {"bar": "missed, with an error in a change of 37% (45% among films), against a bar of 15% and 90% for predicting no change", "least_change_taken_as_resolved": "57%"}, "mean bond length": {"bar": "missed, with an error in a change of 2.7% among films, against a bar of 2% and 22% for predicting no change", "least_change_taken_as_resolved": "4%"}, "mean coordination number": {"bar": "missed, with an error in a change of 13% (15% among films), against a bar of 10% and 69% for predicting no change", "least_change_taken_as_resolved": "17%"}}}, "atoms_in_the_cell": {"In": 34, "O": 60, "Si": 2, "Zn": 5}, "density_g_per_cm3": 6.692, "youngs_modulus_gpa": 114.793, "mean_coordination": 5.439, "mean_bond_length_angstrom": 2.133, "formation_energy_ev_per_atom": -1.842, "bulk_modulus_gpa": 106.506, "shear_modulus_gpa": 43.47, "failures": [], "structure_from_the_learned_potential": {"cubic_cell_side_angstrom": 10.951, "positions_angstrom": {"In": [[6.076, 10.831, 0.886], [8.786, 8.855, 8.934], [10.877, 0.531, 1.199], [2.851, 4.187, 5.116], [2.19, 4.943, 10.613], [0.231, 0.366, 8.898], [5.522, 7.606, 0.075], [6.808, 6.096, 8.516], [0.104, 3.706, 2.201], [10.869, 2.574, 5.705], [5.108, 4.516, 2.321], [8.226, 8.025, 5.68], [3.406, 6.764, 7.834], [2.649, 3.059, 8.098], [10.785, 5.581, 7.154], [2.413, 7.698, 5.038], [5.434, 7.732, 3.227], [5.542, 9.508, 6.23], [2.254, 6.884, 2.268], [8.132, 4.543, 4.363], [2.939, 1.913, 0.165], [3.324, 10.245, 9.202], [8.333, 3.367, 7.468], [0.175, 9.747, 4.02], [8.59, 0.525, 3.521], [2.637, 0.254, 6.099], [8.427, 0.21, 6.578], [9.594, 5.929, 10.601], [5.47, 1.588, 3.963], [8.085, 3.26, 1.419], [3.01, 9.886, 1.481], [5.43, 1.654, 7.408], [2.271, 1.58, 3.377], [5.63, 3.418, 10.306]], "O": [[0.916, 0.881, 4.975], [9.605, 7.302, 1.162], [1.955, 8.173, 0.576], [1.366, 2.159, 1.546], [4.33, 2.054, 9.28], [4.316, 5.24, 6.359], [10.787, 9.069, 9.96], [1.335, 3.971, 6.704], [3.892, 3.789, 0.577], [7.415, 9.324, 7.277], [9.21, 9.875, 4.955], [2.023, 0.741, 8.032], [8.911, 1.751, 5.225], [9.981, 10.17, 7.699], [7.473, 1.469, 8.105], [1.943, 0.052, 10.654], [6.691, 4.002, 5.873], [9.804, 3.939, 0.265], [6.786, 3.245, 3.143], [1.274, 5.285, 1.425], [6.299, 0.659, 5.735], [1.462, 6.833, 6.81], [4.001, 8.109, 6.337], [1.377, 10.649, 2.537], [7.817, 10.027, 10.531], [2.196, 8.461, 8.915], [6.632, 4.063, 8.601], [10.002, 1.168, 10.368], [4.409, 10.682, 7.511], [3.267, 4.991, 8.902], [10.214, 2.155, 7.799], [0.672, 6.5, 9.863], [3.733, 0.39, 4.346], [9.544, 4.3, 5.963], [6.668, 6.532, 6.518], [9.584, 1.94, 2.265], [1.487, 3.067, 9.853], [9.334, 4.704, 2.71], [4.561, 9.576, 10.82], [0.652, 7.697, 3.575], [4.502, 6.504, 1.603], [2.896, 5.953, 4.029], [3.988, 3.129, 3.569], [1.13, 3.369, 4.044], [6.5, 8.753, 4.61], [5.802, 5.755, 4.109], [9.648, 10.1, 2.255], [6.544, 8.598, 1.577], [1.434, 9.412, 5.766], [6.617, 4.683, 0.719], [6.696, 0.36, 2.801], [4.133, 0.761, 1.508], [8.68, 6.598, 4.356], [3.461, 8.546, 3.098], [9.668, 7.476, 7.277], [9.539, 4.812, 8.686], [7.941, 7.135, 9.85], [5.115, 7.134, 9.108], [3.693, 2.399, 6.409], [6.882, 1.834, 0.171]], "Si": [[1.108, 8.07, 10.126], [5.791, 5.385, 5.723]], "Zn": [[8.112, 0.917, 9.901], [9.921, 6.731, 2.94], [10.461, 3.113, 9.578], [8.528, 8.873, 1.166], [0.328, 8.592, 7.121]]}}, "structure_relaxed_by_dft": {"cubic_cell_side_angstrom": 10.919, "positions_angstrom": {"In": [[6.066, 10.792, 0.875], [8.746, 8.834, 8.916], [10.859, 0.513, 1.192], [2.831, 4.177, 5.106], [2.172, 4.937, 10.58], [0.233, 0.365, 8.886], [5.579, 7.568, 0.056], [6.819, 6.051, 8.491], [0.101, 3.689, 2.188], [10.834, 2.581, 5.686], [5.087, 4.508, 2.311], [8.211, 8.007, 5.67], [3.404, 6.74, 7.809], [2.624, 3.036, 8.078], [10.74, 5.578, 7.155], [2.415, 7.679, 5.022], [5.435, 7.707, 3.215], [5.525, 9.51, 6.191], [2.282, 6.85, 2.251], [8.104, 4.541, 4.344], [2.931, 1.909, 0.164], [3.327, 10.22, 9.175], [8.295, 3.352, 7.429], [0.18, 9.712, 4.011], [8.562, 0.523, 3.515], [2.631, 0.246, 6.084], [8.416, 0.214, 6.567], [9.535, 5.91, 10.589], [5.453, 1.582, 3.937], [8.057, 3.243, 1.408], [3.015, 9.848, 1.477], [5.418, 1.682, 7.373], [2.279, 1.576, 3.364], [5.597, 3.418, 10.274]], "O": [[0.914, 0.89, 4.959], [9.589, 7.286, 1.162], [1.958, 8.133, 0.562], [1.365, 2.15, 1.542], [4.307, 2.031, 9.26], [4.299, 5.225, 6.345], [10.732, 9.052, 9.959], [1.31, 3.963, 6.702], [3.873, 3.786, 0.585], [7.385, 9.302, 7.264], [9.193, 9.854, 4.951], [2.013, 0.752, 8.01], [8.884, 1.767, 5.214], [9.955, 10.145, 7.688], [7.443, 1.459, 8.078], [1.922, 0.047, 10.626], [6.658, 3.951, 5.852], [9.773, 3.923, 0.261], [6.76, 3.237, 3.121], [1.255, 5.278, 1.421], [6.293, 0.669, 5.706], [1.463, 6.8, 6.778], [4.004, 8.094, 6.319], [1.388, 10.606, 2.535], [7.785, 10.007, 10.501], [2.154, 8.458, 8.867], [6.573, 4.021, 8.552], [9.968, 1.164, 10.35], [4.403, 10.672, 7.488], [3.245, 4.965, 8.873], [10.163, 2.148, 7.78], [0.643, 6.478, 9.813], [3.735, 0.365, 4.334], [9.512, 4.307, 5.946], [6.68, 6.485, 6.496], [9.559, 1.926, 2.255], [1.465, 3.057, 9.834], [9.302, 4.696, 2.688], [4.562, 9.534, 10.779], [0.675, 7.668, 3.56], [4.504, 6.487, 1.584], [2.924, 5.93, 4.012], [3.971, 3.119, 3.558], [1.116, 3.38, 4.033], [6.498, 8.727, 4.595], [5.811, 5.727, 4.095], [9.633, 10.066, 2.258], [6.542, 8.577, 1.581], [1.433, 9.391, 5.755], [6.611, 4.691, 0.694], [6.679, 0.356, 2.782], [4.128, 0.765, 1.51], [8.68, 6.582, 4.353], [3.466, 8.523, 3.093], [9.632, 7.464, 7.289], [9.431, 4.829, 8.66], [7.864, 7.137, 9.868], [5.103, 7.071, 9.077], [3.675, 2.399, 6.377], [6.849, 1.835, 0.166]], "Si": [[1.086, 8.047, 10.095], [5.776, 5.352, 5.711]], "Zn": [[8.088, 0.929, 9.864], [9.93, 6.697, 2.936], [10.41, 3.1, 9.548], [8.515, 8.856, 1.176], [0.348, 8.571, 7.129]]}}, "run_times": ["melt and quench on the learned potential PET-MAD-S 1.6 (with VASP's single points, to correct its pressure), 6 runs (97 to 101 atoms): 2,549 to 4,234 s each on 16 vCPUs (AMD EPYC, Intel Xeon).", "r²SCAN+rVV10 relaxation in VASP, 6 runs (97 to 101 atoms): 665 to 2,763 s each on 16 vCPUs (AMD EPYC, Intel Xeon).", "r²SCAN response to a field in VASP, 4 runs (97 to 101 atoms): 1,372 to 3,222 s each on 16 vCPUs (AMD EPYC, Intel Xeon).", "r²SCAN+rVV10 force constants in VASP, 4 runs (97 to 101 atoms): 1,038 to 2,069 s each on 16 vCPUs (AMD EPYC, Intel Xeon).", "r²SCAN+rVV10 elastic constants in VASP, 6 runs (97 to 101 atoms): 1,788 to 3,777 s each on 16 vCPUs (AMD EPYC, Intel Xeon).", "HSE06 levels in VASP, 4 runs (97 to 101 atoms): 190 to 901 s each on 16 vCPUs (AMD EPYC, Intel Xeon).", "r²SCAN optical spectrum in VASP, 4 runs (97 to 101 atoms): 1,478 to 2,340 s each on 16 vCPUs (AMD EPYC, Intel Xeon)."]}